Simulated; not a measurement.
{"formula": "Sr2CdSbP", "space_group": "Cmc2_1", "property": "Mössbauer parameters", "of": {"nucleus": "121Sb"}, "method": {"name": "r²SCAN+rVV10", "program": "dft", "known_error": "In our tests its isomer shifts missed 16 measured ones by 0.5 mm/s on average, and its quadrupole couplings missed 83 measured ones of various elements, three of them Sb's, by 10% in the median."}, "notes": ["The parameters are for atoms at rest. Velocities are for the γ ray of 37.13 keV. The coupling is eQVzz, for the ground level's tabulated quadrupole moment Q of −543 mb (Stone, IAEA, INDC(NDS)-0833, 2021).", "The isomer shift is against InSb, from the density at the nucleus by a straight line that is fitted to the measured shifts of 16 sites. In our tests that line put InSb itself at +0.47 mm/s, and not at zero. How well it ranks similar crystals hasn't been tested.", "Spin–orbit coupling is left out, which can move the gradients at and beside Sb. In our tests it moved some heavy elements' by next to nothing, and Bi's in Bi₂Se₃ by over half.", "The remaining notes are on the crystal's structure and ground state.", "Without spin–orbit coupling, a narrow gap in r²SCAN+rVV10 of a compound of Sb, Te, Hg or Tl can be too wide as well as too narrow."], "structure": {"cell": {"a": 4.505, "b": 16.752, "c": 7.942}, "sites": [["Sr", "4a", 0, 0.0383, 0], ["Sr", "4a", 0, 0.219, 0.3808], ["Cd", "4a", 0, 0.4036, 0.1648], ["Sb", "4a", 0, 0.4273, 0.795], ["P", "4a", 0, 0.171, 0.7504]], "relaxed_in": "r²SCAN+rVV10", "starting_structure": "a calculated one, made by putting other elements into a structure from the Materials Project or the Crystallography Open Database and relaxing it with the learned potential PET-OMat"}, "values": {"sites": {"Sb": {"isomer_shift_mm_per_s": 1.09, "quadrupole_coupling_mm_per_s": 9.56, "Vzz_1e21_V_per_m2": -21.8, "asymmetry": 0.7, "Vzz_axis": "along a"}}}, "ground_state": {"method": "r²SCAN+rVV10", "program": "dft", "energy_above_hull_meV_per_atom": 3, "magnetic_order": "none"}, "notes_on_the_results": {"notes": ["By Löwdin's projections, Sb's valence shell holds 1.52 s and 4.12 p electrons, of which the p orbital along the axis of Vzz holds 1.44 electrons, and the two across it 1.34 each on average. These counts move charge from anions to cations, so they compare only between sites with like neighbours, and to about 0.03 electron. In our tests an imbalance of under 0.2 electron followed the gradient poorly. In a few test crystals an s electron was worth about −19 mm/s of shift, and a p electron +1."]}, "run_times": {"this_property": ["r²SCAN+rVV10 single point with electric field gradients (10 atoms, 144 k-points): 36 s on 4 vCPUs (AMD EPYC).", "r²SCAN+rVV10 single point (10 atoms, 144 k-points): 44 s on 4 vCPUs (AMD EPYC).", "Together these used 5.3 vCPU-minutes."]}}